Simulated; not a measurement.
{"material": "amorphous SiO₂/largely crystalline HfO₂ with an oxide layer of 75% Sc and 25% In", "family": "dipole layers between amorphous silica and largely crystalline hafnia", "design": {"dopant": "Sc", "codopant": "In", "share": 25}, "added_cations_1e14_per_cm2": {"In": 1.81, "Sc": 5.44}, "method": "Learned potentials made this structure. NEP89 quenched the two films, and PET-MAD relaxed them, and then, with every mass set to 25 u, melted the middle of the stack at 5000 K, held it at 3200 K for 4.5 ps, cooled it to 1400 K in 9 ps and then to 100 K, and relaxed it. r²SCAN at 500 eV (PAW, Γ point, dipole correction) then relaxed it for up to 12 steps, towards 0.12 eV/Å. Atoms tagged 0 stayed where the potentials put them, and those tagged 2 moved as one body. The undoped stacks' and crystalline oxides' values were calculated beforehand in the DFT code, with the same PAW files. A threshold shift is the vacuum step of a blank, which is the same stack with a layer of HfO₂, less this stack's.", "check_against_measurements": "This method missed its check: for six elements, differences between mean shifts were 0.32 V off, where 0.25 was allowed and predicting no change gives 0.44. That supports a large change's direction, and not its size. The other quantities are unchecked. No measured shift was compared for In. Measured with Sc alone, in other stacks: −0.05 V for a whole film of its oxide, with fixed charge taken out (Adachi et al., ECS Transactions 11(4), 157, 2007).", "limits": "There is no silicon channel, gate metal or fixed charge, and the layer was put at the interface by hand. The potentials have no explicit long-range electrostatics. PET-MAD's energies favour large dipoles more than r²SCAN's do, so it probably exaggerates differences between layers. The slab's free faces can set its gap. The melt's height is fixed by an assumed volume for each oxide, which the added thickness mostly repeats.", "note": "This is one small glass. Its step scatters from glass to glass by 0.6 to 1.2 V, depending on the layer, so only the mean of many is a prediction. A state's shares are as the DFT code divides it among the atoms, and another division would give other shares.", "zero_of_the_shifts": "The blank only adds HfO₂ to HfO₂, which should shift nothing, yet its vacuum step lies 0.26 ± 0.05 V from that of the stack with no layer, for an unknown cause. So the zero of these shifts is unsure by about that much, and those from the blank were mostly more negative than the measured ones. This layer's mean shift is negative from the blank and positive from the stack with no layer, so the calculation doesn't show which way it moves a threshold.", "threshold_shift_of_all_cells_V": {"mean": -0.006, "standard_error": 0.071, "cells": 124, "mean_from_the_stack_with_no_layer": 0.261}, "r2SCAN": {"vacuum_step_hafnia_less_silica_eV": -1.9, "slab_gap_eV": 3.978, "highest_filled_state_shares": {"Si": 0.03, "O": 0.96, "Hf": 0.0, "Sc": 0.01, "In": 0.0}, "lowest_empty_state_shares": {"Si": 0.01, "O": 0.47, "Hf": 0.1, "Sc": 0.13, "In": 0.3}, "threshold_shift_V": 1.049, "largest_force_left_eV_per_angstrom": 0.116, "dopants": {"In": {"effective_coordination_number": 3.84, "oxygen_bond_angstrom": 2.066, "share_of_its_oxygens_on_Si": 0.38, "share_of_its_oxygens_on_Hf": 0.38}, "Sc": {"effective_coordination_number": 4.91, "oxygen_bond_angstrom": 2.064, "share_of_its_oxygens_on_Si": 0.23, "share_of_its_oxygens_on_Hf": 0.73}}, "Si_O_Si_bridges": 43, "oxygens_on_one_Si": 10, "O_O_bonds": 0}, "structure_from_the_learned_potentials": {"cell_angstrom": [10.5, 10.5, 29.0], "elements": "Si O Si O O O O O O Si O O O O Si Si O Si O Si O O O O Si O Si Si O O Si O O Si Si Si O O O Si O Si O O O Si Si Si Si O O O O O O O O O O O Si Si O O Si O O Si O O O O O O O Hf Hf O O Hf O O O Hf O O Hf O Hf O O Hf O Hf O O Hf Hf O O Hf O O Hf O O O O Hf Hf Hf O O O O O Hf O Hf O O O O O O O O Hf Hf O O O Hf Hf Hf O O O O O O Hf Hf O O O O O O Sc O Sc O Sc O Sc In O In O Sc Sc O O", "tags": "00010100001101010001111001111001111101100101001000011001000111011110001111212111112121212121211111221211212122221112212222211211122122121222122211111111111111111111", "positions_angstrom": [[9.522, 5.212, 6.58], [1.116, 10.161, 7.791], [8.882, 2.516, 6.574], [2.276, 9.506, 12.172], [2.77, 6.05, 5.748], [8.201, 3.397, 12.648], [8.828, 3.955, 5.797], [6.67, 3.954, 9.147], [2.35, 8.626, 5.866], [1.227, 9.735, 6.201], [0.979, 7.405, 13.111], [9.711, 5.551, 12.592], [7.623, 1.512, 6.307], [4.719, 8.338, 10.22], [9.323, 7.994, 6.52], [3.379, 4.401, 9.334], [2.025, 3.406, 5.486], [4.542, 7.228, 9.031], [2.175, 1.933, 7.536], [2.929, 0.237, 11.315], [6.169, 2.414, 13.873], [0.771, 1.839, 9.68], [2.358, 1.705, 11.772], [5.944, 7.46, 8.212], [6.15, 8.318, 6.832], [4.518, 0.093, 11.575], [10.14, 7.079, 12.256], [9.677, 8.022, 9.596], [2.712, 0.172, 9.701], [8.635, 5.38, 7.948], [1.447, 2.0, 6.079], [6.84, 10.176, 10.593], [6.253, 2.409, 11.167], [9.657, 2.908, 15.978], [9.398, 4.14, 11.875], [1.385, 2.726, 10.913], [1.71, 0.561, 5.358], [4.276, 3.088, 9.58], [6.09, 8.608, 12.471], [3.375, 7.465, 6.316], [9.518, 6.581, 5.738], [6.572, 3.274, 12.541], [7.717, 8.217, 6.412], [4.198, 5.78, 9.699], [3.365, 7.484, 7.942], [2.111, 4.739, 6.462], [2.429, 8.139, 13.076], [8.258, 4.146, 8.923], [6.875, 0.624, 7.473], [3.033, 4.495, 7.757], [9.944, 7.774, 8.026], [8.233, 6.84, 16.631], [0.212, 3.206, 11.887], [5.924, 9.937, 6.925], [8.842, 2.826, 8.172], [9.72, 9.632, 10.075], [4.935, 7.755, 5.861], [0.576, 4.932, 6.96], [10.242, 9.147, 5.832], [10.489, 7.122, 10.639], [8.1, 9.68, 9.738], [5.819, 2.668, 9.624], [5.98, 1.523, 8.465], [8.031, 8.028, 9.706], [5.528, 9.388, 11.184], [8.977, 4.396, 10.332], [6.322, 6.002, 18.069], [1.67, 0.915, 8.689], [10.326, 1.927, 6.202], [8.086, 10.448, 8.318], [2.108, 4.073, 10.305], [3.539, 7.071, 12.666], [7.006, 8.902, 18.091], [1.512, 0.438, 16.321], [1.357, 4.655, 23.637], [1.199, 10.12, 18.339], [8.362, 6.1, 22.107], [9.907, 0.648, 18.154], [10.022, 8.662, 17.935], [10.229, 7.38, 19.513], [6.768, 1.018, 17.877], [1.276, 1.012, 19.93], [6.605, 2.264, 21.631], [10.069, 2.26, 19.413], [1.35, 2.212, 23.574], [5.868, 4.715, 12.467], [3.106, 3.507, 23.214], [8.296, 6.677, 19.911], [6.607, 3.514, 23.218], [1.418, 3.455, 19.557], [4.86, 9.906, 23.634], [3.14, 2.297, 19.446], [10.104, 7.507, 21.616], [3.07, 7.578, 19.492], [8.333, 1.22, 20.079], [1.348, 8.75, 19.835], [8.492, 10.116, 16.99], [5.174, 10.257, 18.128], [6.61, 10.234, 21.82], [8.363, 9.912, 23.632], [6.695, 2.324, 19.483], [3.11, 4.978, 21.822], [1.401, 6.238, 19.935], [6.406, 7.479, 19.557], [10.106, 10.233, 21.81], [2.988, 3.458, 17.388], [3.105, 2.257, 21.626], [2.728, 8.548, 14.649], [4.86, 0.849, 22.112], [10.11, 8.761, 23.2], [1.358, 0.846, 22.099], [10.099, 2.261, 21.62], [1.27, 6.133, 16.168], [3.189, 6.066, 18.077], [0.345, 2.787, 14.9], [8.358, 2.219, 23.583], [4.86, 6.097, 22.11], [8.602, 1.658, 16.035], [3.111, 8.76, 23.204], [6.62, 7.512, 21.625], [3.113, 7.506, 21.621], [3.112, 10.23, 21.813], [4.854, 4.658, 23.642], [4.751, 8.806, 19.479], [4.606, 0.95, 16.134], [1.359, 7.464, 23.569], [5.039, 1.029, 19.936], [4.745, 4.641, 17.527], [8.223, 5.125, 17.659], [8.37, 7.468, 23.582], [6.609, 4.985, 21.828], [8.797, 4.261, 15.991], [8.358, 0.853, 22.105], [1.359, 6.092, 22.103], [6.42, 1.75, 15.697], [4.853, 2.215, 23.587], [9.272, 9.095, 15.421], [4.865, 7.465, 23.58], [8.359, 4.662, 23.638], [10.109, 4.979, 21.818], [4.794, 6.382, 20.081], [6.615, 8.762, 23.21], [10.105, 3.508, 23.209], [1.361, 9.906, 23.624], [4.734, 8.765, 16.679], [3.182, 0.562, 18.301], [6.238, 3.488, 16.873], [4.696, 5.972, 15.923], [6.736, 7.296, 14.497], [7.712, 8.902, 13.908], [0.157, 3.022, 17.367], [1.418, 4.911, 18.158], [10.073, 5.773, 18.228], [3.012, 7.075, 16.213], [4.868, 3.493, 19.29], [1.782, 2.342, 16.101], [5.469, 6.597, 13.018], [7.029, 10.249, 15.466], [10.162, 7.356, 16.083], [9.001, 8.105, 12.688], [3.221, 9.972, 15.952], [6.248, 7.393, 16.361], [8.343, 3.56, 19.062], [2.382, 8.58, 17.514]]}, "structure_after_r2SCAN": {"cell_angstrom": [10.5, 10.5, 29.0], "elements": "Si O Si O O O O O O Si O O O O Si Si O Si O Si O O O O Si O Si Si O O Si O O Si Si Si O O O Si O Si O O O Si Si Si Si O O O O O O O O O O O Si Si O O Si O O Si O O O O O O O Hf Hf O O Hf O O O Hf O O Hf O Hf O O Hf O Hf O O Hf Hf O O Hf O O Hf O O O O Hf Hf Hf O O O O O Hf O Hf O O O O O O O O Hf Hf O O O Hf Hf Hf O O O O O O Hf Hf O O O O O O Sc O Sc O Sc O Sc In O In O Sc Sc O O", "tags": "00010100001101010001111001111001111101100101001000011001000111011110001111212111112121212121211111221211212122221112212222211211122122121222122211111111111111111111", "positions_angstrom": [[9.522, 5.212, 6.58], [1.116, 10.161, 7.791], [8.882, 2.516, 6.574], [2.246, 9.47, 12.124], [2.77, 6.05, 5.748], [8.162, 3.317, 12.638], [8.828, 3.955, 5.797], [6.67, 3.954, 9.147], [2.35, 8.626, 5.866], [1.227, 9.735, 6.201], [0.854, 7.404, 13.036], [9.662, 5.481, 12.618], [7.623, 1.512, 6.307], [4.655, 8.391, 10.161], [9.323, 7.994, 6.52], [3.378, 4.4, 9.334], [2.025, 3.406, 5.486], [4.542, 7.228, 9.031], [2.175, 1.933, 7.536], [2.91, 0.22, 11.298], [6.11, 2.292, 13.83], [0.76, 1.826, 9.678], [2.336, 1.681, 11.765], [5.944, 7.46, 8.212], [6.15, 8.318, 6.832], [4.495, 0.099, 11.593], [10.032, 7.002, 12.199], [9.631, 7.991, 9.584], [2.732, 0.186, 9.684], [8.635, 5.38, 7.948], [1.447, 2.0, 6.079], [6.82, 10.141, 10.599], [6.26, 2.329, 11.131], [9.496, 2.6, 15.826], [9.359, 4.076, 11.882], [1.373, 2.715, 10.906], [1.71, 0.561, 5.358], [4.28, 3.094, 9.58], [5.951, 8.514, 12.407], [3.375, 7.465, 6.316], [9.518, 6.581, 5.738], [6.535, 3.173, 12.519], [7.717, 8.217, 6.412], [4.206, 5.78, 9.708], [3.365, 7.484, 7.942], [2.111, 4.739, 6.462], [2.337, 8.047, 12.947], [8.258, 4.146, 8.923], [6.875, 0.624, 7.473], [3.033, 4.495, 7.757], [9.944, 7.774, 8.026], [7.991, 6.487, 16.491], [0.196, 3.178, 11.884], [5.924, 9.937, 6.925], [8.842, 2.826, 8.172], [9.688, 9.589, 10.095], [4.935, 7.755, 5.861], [0.576, 4.932, 6.96], [10.242, 9.147, 5.832], [10.404, 7.026, 10.595], [8.078, 9.659, 9.73], [5.818, 2.665, 9.612], [5.98, 1.523, 8.465], [7.988, 8.012, 9.656], [5.477, 9.389, 11.152], [8.96, 4.368, 10.342], [6.096, 5.714, 17.942], [1.67, 0.915, 8.689], [10.326, 1.927, 6.202], [8.086, 10.448, 8.318], [2.105, 4.058, 10.304], [3.387, 6.961, 12.424], [6.816, 8.613, 17.984], [1.33, 0.142, 16.193], [1.135, 4.348, 23.481], [0.992, 9.792, 18.194], [8.14, 5.793, 21.951], [9.709, 0.329, 18.026], [9.81, 8.333, 17.788], [9.997, 7.038, 19.35], [6.592, 0.729, 17.745], [1.078, 0.697, 19.773], [6.383, 1.957, 21.475], [9.865, 1.949, 19.262], [1.128, 1.904, 23.418], [5.79, 4.589, 12.423], [2.884, 3.2, 23.057], [8.076, 6.365, 19.774], [6.385, 3.207, 23.061], [1.209, 3.141, 19.416], [4.638, 9.598, 23.477], [2.919, 1.983, 19.285], [9.882, 7.2, 21.46], [2.85, 7.273, 19.335], [8.111, 0.91, 19.928], [1.129, 8.427, 19.69], [8.292, 9.826, 16.881], [5.004, 9.96, 18.034], [6.388, 9.927, 21.664], [8.141, 9.605, 23.475], [6.501, 2.048, 19.328], [2.888, 4.671, 21.665], [1.183, 5.918, 19.77], [6.19, 7.173, 19.415], [9.885, 9.926, 21.654], [2.797, 3.143, 17.271], [2.883, 1.95, 21.47], [2.699, 8.309, 14.529], [4.638, 0.541, 21.955], [9.888, 8.454, 23.043], [1.136, 0.538, 21.943], [9.877, 1.954, 21.464], [1.059, 5.842, 16.024], [2.972, 5.758, 17.922], [0.179, 2.461, 14.75], [8.136, 1.912, 23.427], [4.638, 5.789, 21.954], [8.435, 1.364, 15.923], [2.889, 8.452, 23.048], [6.398, 7.205, 21.469], [2.892, 7.198, 21.465], [2.89, 9.923, 21.657], [4.632, 4.35, 23.485], [4.537, 8.489, 19.349], [4.442, 0.719, 16.029], [1.138, 7.157, 23.413], [4.851, 0.722, 19.782], [4.533, 4.368, 17.451], [7.951, 4.755, 17.483], [8.148, 7.161, 23.426], [6.387, 4.678, 21.672], [8.643, 3.953, 15.826], [8.136, 0.545, 21.949], [1.137, 5.784, 21.947], [6.265, 1.503, 15.62], [4.631, 1.907, 23.431], [9.044, 8.778, 15.322], [4.643, 7.158, 23.424], [8.137, 4.355, 23.482], [9.887, 4.671, 21.661], [4.574, 6.06, 19.921], [6.393, 8.455, 23.053], [9.883, 3.201, 23.053], [1.139, 9.598, 23.468], [4.552, 8.478, 16.585], [2.987, 0.222, 18.159], [6.152, 3.244, 16.902], [4.491, 5.653, 15.802], [6.537, 7.105, 14.364], [7.544, 8.731, 13.815], [-0.015, 2.7, 17.217], [1.19, 4.6, 18.01], [9.833, 5.429, 18.078], [2.806, 6.775, 16.056], [4.638, 3.187, 19.185], [1.624, 2.037, 15.949], [5.297, 6.48, 12.835], [6.837, 10.018, 15.355], [9.903, 7.004, 15.943], [8.844, 7.986, 12.57], [3.077, 9.711, 15.874], [6.029, 7.096, 16.214], [8.173, 3.257, 18.945], [2.185, 8.265, 17.372]]}, "run_times": ["melt and quench of 2 cells with the learned potential PET-MAD, 64 runs (164 atoms): 2,433 to 5,319 s each on 4 vCPUs (AMD EPYC, Intel Xeon).", "r²SCAN relaxation, 126 runs (164 atoms): 102 to 1,076 s each on 16 vCPUs (AMD EPYC, Intel Xeon).", "HSE06 single point, 4 runs (164 atoms): 652 to 1,494 s each on 16 vCPUs (AMD EPYC, Intel Xeon)."]}